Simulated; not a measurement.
{"formula": "TiFeRhAl", "space_group": "F-43m", "property": "elastic stiffness", "method": {"name": "r²SCAN, from the stresses under strains of about 1% with the atoms relaxed, at 0 K", "program": "dft", "known_error": "In our tests of r²SCAN on semiconductors and insulators without moments, the bulk modulus was typically 6% from the measured one (167 crystals), and the shear modulus 4%, mostly too high (57)."}, "notes": ["The constants are the independent ones, in Voigt's notation.", "The first three moduli are a polycrystal's, as Hill's means of Reuss's and Voigt's bounds, and they give the sound speeds and the Debye temperature. The hydrostatic bulk modulus is a single crystal's, in the limit of zero pressure. The minimum conductivity is Cahill's estimate of what vibrations alone would carry in the same solid fully disordered, at high temperature, and isn't the crystal's.", "An elastically stable crystal can still have unstable vibrations.", "The remaining notes are on the crystal's structure and ground state.", "In an intermetallic compound, boride, carbide or silicide of a transition metal, the gap in r²SCAN can be too wide as well as too narrow."], "values": {"bulk_modulus_GPa": 212, "shear_modulus_GPa": 135, "young_modulus_GPa": 334, "poisson_ratio": 0.24, "elastically_stable": true, "elastic_constants_GPa": {"C11": 395, "C12": 121, "C44": 133}, "density_g_per_cm3": 7.46, "hydrostatic_bulk_modulus_GPa": 212, "bulk_modulus_bounds_GPa": [212, 212], "shear_modulus_bounds_GPa": [135, 135], "universal_anisotropy_index": 0.0, "bulk_over_shear_modulus": 1.58, "young_moduli_along_x_y_z_GPa": [338, 338, 338], "linear_compressibilities_along_x_y_z_per_TPa": [1.57, 1.57, 1.57], "longitudinal_sound_speed_km_per_s": 7.25, "transverse_sound_speed_km_per_s": 4.25, "mean_sound_speed_km_per_s": 4.71, "debye_temperature_K": 597, "minimum_lattice_thermal_conductivity_W_per_m_K": 1.6}, "structure": {"cell": {"a": 5.924}, "sites": [["Ti", "4a", 0, 0, 0], ["Fe", "4c", 0.25, 0.25, 0.25], ["Rh", "4d", 0.75, 0.75, 0.75], ["Al", "4b", 0.5, 0.5, 0.5]], "relaxed_in": "r²SCAN", "starting_structure": "a calculated one from the Open Quantum Materials Database"}, "ground_state": {"method": "r²SCAN", "program": "dft", "energy_above_hull_meV_per_atom": 0, "magnetic_order": "none"}, "run_times": {"this_property": ["r²SCAN relaxation in a fixed cell for the elastic constants, 2 runs (4 atoms, 18×18×18 k-mesh, 3 steps): 50 to 55 s each on 16 vCPUs (AMD EPYC)."]}}